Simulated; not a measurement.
{"formula": "Ba2NH", "space_group": "R-3m", "property": "relaxed structure and formation energy", "method": {"name": "r²SCAN", "program": "dft", "known_error": "On compounds other than oxides and halides in our tests, it missed measured formation enthalpies by 0.06 eV per atom and volumes by 1.6% on average. Its competing phases and elements may have used one too. Put on one zero, their energies agreed within 0.13 meV per atom in nine of ten, but about one magnetic run in fifty ended in another state."}, "notes": ["A learned potential took the relaxation's first steps, and DFT finished it. No distortion of lower symmetry was looked for, except any that an order of spins or orbitals brings, so the crystal may be unstable against one.", "The hull is built from a list of measured and predicted phases of these elements, in the same method. Most of those were relaxed by a learned potential and then loosely by DFT, which in a few left the potential's cell as it was.", "The formation energy leaves out zero-point energy, which matters with so much hydrogen.", "The formation energy is relative to bcc Ba, N₂ molecules and H₂ molecules.", "A real form can lie above another if it is made at high pressure or temperature. DFT can also misrank two forms, as r²SCAN puts rutile above anatase, and hcp Co above bcc.", "The gap in r²SCAN is typically 20 to 30% too narrow, by our tests."], "structure": {"cell": {"a": 4.008, "c": 20.714}, "sites": [["Ba", "6c", 0, 0, 0.2609], ["N", "3a", 0, 0, 0], ["H", "3b", 0, 0, 0.5]], "relaxed_in": "r²SCAN", "before_relaxation": {"source": "a measured one from the Crystallography Open Database", "space_group": "R-3m", "cell": {"a": 4.026, "c": 20.493}, "sites": [["Ba", "6c", 0, 0, 0.26], ["N", "3a", 0, 0, 0], ["H", "3b", 0, 0, 0.5]]}}, "values": {"formation_energy_eV_per_atom": -0.668, "energy_above_hull_meV_per_atom": 13, "cohesive_energy_eV_per_atom": 3.47, "band_gap_eV": 1.35, "gap_is_direct": false, "least_direct_gap_eV": 1.61, "density_g_per_cm3": 5.01, "volume_Å3_per_atom": 24.01, "magnetic_order": "none", "dimensions_of_bonding": 3, "is_polar": false, "nearest_neighbours_Å": {"Ba–N": 2.76, "Ba–H": 3.03}, "neighbours": {"Ba": "3 N at 2.76 Å and 3 H at 3.03 Å [BaN₃H₃ octahedron, uneven bonds, angles 83 to 93°]", "N": "6 Ba at 2.76 Å", "H": "6 Ba at 3.03 Å"}, "shortest_distances_of_other_pairs_Å": {"Ba–Ba": 3.79}, "lowest_mixture_of_other_formulas": [{"formula": "Ba4N2H", "space_group": "R-3m", "share_of_atoms": 0.7, "formation_energy_eV_per_atom": -0.634, "structure_is_from": "Alexandria"}, {"formula": "BaH2", "space_group": "Pnma", "share_of_atoms": 0.15, "formation_energy_eV_per_atom": -0.637, "structure_is_from": "the Materials Project"}, {"formula": "BaNH", "space_group": "I4mm", "share_of_atoms": 0.15, "formation_energy_eV_per_atom": -0.737, "structure_is_by_analogy": true}], "energy_above_that_mixture_meV_per_atom": -18}, "measured": ["Measured at 293 K: a = 4.026 Å and c = 20.493 Å (European Journal of Solid State and Inorganic Chemistry 29, 1217, 1992; COD 4030485). The relaxed volume is 0.2% larger. In the measured cell, the relaxed fractional coordinates put every atom within 0.02 Å of its measured place.", "Measured: volume 23.97 Å³/atom (293 K, diffraction)."], "notes_on_the_results": {"notes": ["Through its 3 N and 3 H, Ba shares edges with 12 Ba, and corners with 6 Ba (Ba–N/H–Ba 180°).", "The crystal lies 13 meV per atom above another structure of this formula, one from OQMD in space group P-3m1. That structure has a formation energy of −0.680 eV per atom and 23.0 Å³ per atom, and is listed with 4 atoms in its primitive cell. On its own mesh of k-points, that structure's gap is 1.9 eV in r²SCAN.", "The relaxed crystal is itself among the listed phases, and the Materials Project or the COD lists a sample in its space group.", "No moments survive from a start with parallel spins.", "The band gap is indirect, from a point near k = (0.26, 0.24, 1.5) to the zone-boundary point k = (0, 0.5, 1). The least direct gap lies at a point near k = (0, 0.43, 1.47). Here k is in the reciprocal axes of the conventional cell."]}, "run_times": {"relaxation_and_ground_state": ["r²SCAN single point (4 atoms, 108 k-points, spin-polarised): 6 s on 4 vCPUs (AMD EPYC).", "r²SCAN relaxation, 2 runs (4 atoms): 8 s (108 k-points, 6 steps) and 13 s (400 k-points, 3 steps) on 4 vCPUs (AMD EPYC).", "r²SCAN single point with band energies, 3 runs (4 atoms, 108 k-points): from 5 s (bands at 68 k-points) to 7 s (bands at 26 k-points) on 4 vCPUs (AMD EPYC), summing to 17 s.", "Together these used 2.9 vCPU-minutes."]}}